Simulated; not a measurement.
{"formula": "Tl2AgSn3S8", "space_group": "R3m", "property": "orbital make-up of the electronic states", "method": {"name": "r²SCAN+rVV10, with Löwdin's projections of the states", "program": "our DFT code", "known_error": "In our tests on 61 crystals, our DFT code and VASP agreed within 0.05 eV on a centre and 1 point on a share nine times in ten, but another choice of orbitals often changes a share by 10 to 60% of itself, and typically moves a centre by 0.1 eV, or by 0.3 for an early metal's d and 0.7 for a metal's p."}, "notes": ["Our DFT code projects the states on free atoms' orbitals, made orthogonal by Löwdin's method, and our own script averages over energy, so counts and shares are approximate.", "A shell's centre is the mean energy of the middle 80% of its filled states, over all its element's atoms, and its marks are the means around their 10% and 90% points. Its count includes its share of the bonds, so a formally empty shell has one too.", "Energies are from the Fermi level, and states are counted down to −12 eV, or −17 for Tl 6s, Tl 6p, Sn 5s, Sn 5p and S 3p. A shell may have gaps between its marks, so its centre is a mean and needn't be a level. Weight in a distant band can pull a mark far out, and the centre too.", "Densities of states are of both spins, and are converged to about 5%, except beside narrow peaks and in dips. Those at the Fermi level are averaged over about 0.1 eV, so beside a steep edge they take in its tail.", "The rest of the states lies in shells that aren't named, such as most elements' outer s, or in no orbital, as between the atoms. Most metals' empty p shells aren't projected on, so their neighbours' counts and shares take in part of that weight.", "These states are calculated without spin–orbit coupling, which would split Sn 5p and Tl 6p.", "The remaining notes are on the crystal's structure and ground state.", "r²SCAN+rVV10 can give a metal moments that are too large, or that the real one lacks, and can choose the wrong order."], "caution": "The crystal's structure or ground state is in some doubt; see the notes after the results.", "structure": {"cell": {"a": 7.422, "c": 23.864}, "sites": [["Tl", "3a", 0, 0, 0], ["Tl", "3a", 0, 0, 0.3557], ["Ag", "3a", 0, 0, 0.503], ["Sn", "9b", 0.1636, 0.8364, 0.833], ["S", "3a", 0, 0, 0.2252], ["S", "3a", 0, 0, 0.7692], ["S", "9b", 0.1611, 0.8389, 0.1063], ["S", "9b", 0.1716, 0.8284, 0.5604]], "relaxed_in": "r²SCAN+rVV10", "starting_structure": "a calculated one from the Alexandria database"}, "values": {"filled_shells": {"Tl 6s": {"electrons_per_atom": 1.9, "centre_eV": -4.73, "lower_mark_eV": -6.5, "upper_mark_eV": -1.4}, "Tl 6p": {"electrons_per_atom": 0.8, "centre_eV": null, "lower_mark_eV": null, "upper_mark_eV": -1.2}, "Ag 4d": {"electrons_per_atom": 9.6, "centre_eV": -4.05, "lower_mark_eV": -5.1, "upper_mark_eV": -2.1}, "Sn 5s": {"electrons_per_atom": 1.2, "centre_eV": -8.6, "lower_mark_eV": -14.4, "upper_mark_eV": -5.9}, "Sn 5p": {"electrons_per_atom": 2.0, "centre_eV": null, "lower_mark_eV": null, "upper_mark_eV": -2.9}, "S 3p": {"electrons_per_atom": 4.6, "centre_eV": -2.96, "lower_mark_eV": -6.0, "upper_mark_eV": -1.2}}, "states_at_the_fermi_level_per_eV_per_atom": 0.28, "mean_states_per_eV_per_atom_in_ranges_from_the_fermi_level": {"−1.5 to 0 eV": 0.34, "−0.3 to 0 eV": 0.29, "0 to 0.3 eV": 0.24, "0 to 1.5 eV": 0.15}, "shares_at_the_fermi_level_percent": {"S 3p": 71, "Ag 4d": 20, "Tl 6p": 4, "Tl 6s": 3, "Sn 5s": 1, "the rest": 2}, "states_at_the_fermi_level_per_eV_per_atom_of_its_element": {"Tl 6s": 0.052, "Tl 6p": 0.07, "Ag 4d": 0.77, "Sn 5s": 0.008, "Sn 5p": 0.005, "S 3p": 0.35}}, "ground_state": {"method": "r²SCAN+rVV10", "program": "our DFT code", "energy_above_hull_meV_per_atom": 66, "magnetic_order": "ferromagnetic"}, "notes_on_the_results": {"notes": ["Part of Tl 6p lies far down, among the s bands, which pull its lower mark down to −13.3 eV, and can pull its centre too, which comes out at −4.53 eV, so neither is given as a value.", "Part of Sn 5p lies far down, among the s bands, which pull its lower mark down to −13.5 eV, and can pull its centre too, which comes out at −6.69 eV, so neither is given as a value.", "Within 1.5 eV of the Fermi level the density of states, per eV and atom and averaged over about 0.1 eV, is highest (0.97) at the lower end of that range. Unaveraged, it is under 0.002, as in a gap or a very light band, from about +0.20 to +0.55 eV.", "The remaining notes are on the crystal's structure and ground state.", "The Ag ions lie on a symmetry axis and, by a rough count from the net moment, may have their d level partly filled. Uniform strains that split it led to no clearly lower state, but no run started from a Jahn–Teller distortion that alternates from ion to ion. So r²SCAN+rVV10 could have missed a gap that needs such a distortion, or an order of the orbitals or charges.", "The ground state's Fermi level lies about 0.3 eV below a gap of about 0.4 eV, with 1 hole between them for every 14 atoms."]}, "run_times": {"this_property": ["Our DFT code, r²SCAN+rVV10 single point with density of states (14 atoms, 6×6×6 k-mesh, 11×11×11 k-mesh for the density of states, spin-polarised): 3.4 min on 16 vCPUs (Intel Xeon)."]}}